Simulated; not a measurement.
{"film": "amorphous Ga₂O₃", "defect": "one added H", "method": "Plane-wave PAW DFT in VASP 6.6.1, with the potentials In_d, Ga_d_GW, Zn, O and H, at 450 eV, in a periodic amorphous cell of about 72 metal atoms, made self-consistent at the one k-point (¼, ¼, ¼). Each run begins with a rough one in PBEsol, which in a charged cell gives a BRMIX warning, as it starts from neutral atoms. Every run is a single point at a structure that r²SCAN relaxed in our DFT code, in a cell that a learned potential had quenched. A defect's structure is a minimum from a search about one site. It needn't be the lowest there, nor its charge the stable one. The cell has one defect for about 100 O, and a uniform background cancels any charge. Its O are matched to the perfect film's by the least movement, which also names any vacant site, and a distance from the defect is from the nearest of that site and its H. r²SCAN and LAK are meta-GGAs, and HSE06 is a screened hybrid. A shift is a core electron's binding energy, as XPS sees it, less its element's mean in the perfect cell. An initial-state shift has no hole, and is that of the depth of r²SCAN's 1s level, for the metals too. A shift with the hole comes from the cost in total energy of taking an electron from one atom's O 1s, In 3d, Ga 2p or Zn 2p shell and out of the cell, while the valence electrons relax, without spin, and the atoms and the other core electrons are held. That cost less the 1s level's depth is set against its mean over eight O, or two atoms of that metal, drawn at random from the perfect cell, and the difference is added to the initial-state shift. A defect's cell is aligned with the perfect one on the levels of the half of the atoms that lie furthest from the defect. The atoms described are any hydroxyl's O, the nearest metal to any H on metal and, where electrons are trapped, the nearby metal or pair of metals whose spheres gain most s electrons in r²SCAN. Beside an H, those must also match the metals that hold the electrons in our DFT code. If that leaves no O or no metal, the most changed one is added, which is that within 4 Å whose 1s level the defect moves most, up or down. In, Ga and Zn count as bonded to O within 2.65, 2.35 and 2.5 Å, and to H within 2.45, 2.2 and 2.25, and H to O within 1.3.", "film's_making": "The film is modelled by 8 cubic, periodic and stoichiometric cells of 180 atoms, with no surface and no hydrogen of their own. A learned potential cooled each from a melt, at 10 K/ps from 1,900 to 700 K, at no pressure. r²SCAN relaxed the cells to zero pressure, though a cube keeps a shear stress of about 1 GPa, and aged them: it put a vacancy (neutral, and +2) or a proton at each O, or a hydride beside each metal atom, relaxed, undid that and relaxed again, and kept any form that was over 0.04 eV lower with no O–O or metal–metal bond. A wider search can still find lower ones. A sputtered or ALD film isn't made so, and its structure may differ.", "known_errors": "An initial-state shift can have the wrong sign beside a defect: in our first 450 or so defects, r²SCAN's hole added 0.4 to 1.0 eV at a hydroxyl, and took 0.3 to 1.0 eV from a metal with trapped electrons, 0.2 ± 0.1 from a hydride's metal and 0.1 ± 0.2 from an O beside a vacancy. Beside a charged defect that was alone, with no free carriers, the shifts would be roughly 0.2 eV higher for each positive charge and lower for each negative one, which can be 100% of them, and that isn't added. The few drawn atoms leave the zero of the shifts with a hole unsure by about 0.04 eV, or 8% of a shift of 0.5 eV. In five defects' cells, a cutoff of 600 eV or four k-points moved r²SCAN's shifts by at most 0.01 eV, or 2% of their mean size. Between gases, such shifts were within about 5% of those of PySCF with all electrons, though each metal had only two or three gases. No larger cell was tried, and no second code has repeated a film.", "lab_check": "Against hydroxyls' measured O 1s shifts in eight crystalline hydroxides and oxyhydroxides, r²SCAN's were 14% (0.16 eV) off on average, mostly too small, which passes our bar of 25%. LAK's and HSE06's were 12% off. In amorphous InGaZnO₄, ZnGa₂O₄ and ZnAl₂O₄, seven separations of O 1s from a metal's line, less the same in that metal's own oxide, were 92% (0.23 eV) off in r²SCAN, which misses that bar, though the sources themselves scatter by 0.1 to 0.3 eV. The shifts of metal–metal bonds in GaSe and InSe had the right sign and were 33% too small, but are too few for a test. No shift at a vacancy or a hydride was checked.", "series": "XPS shifts: added H atoms in amorphous Ga₂O₃", "cell": {"name": "cell 8, site 121", "atoms_with_no_defect": "Ga72 O108", "side_Å": 12.96, "film's_density_g/cm³": 5.26}, "charge": "−1", "hydrogen_is": "H on metal", "atoms_within_4_Å_of_the_defect_or_described_below,_by_their_numbers_in_this_cell,_xyz_in_Å": "H 180: 0.00 0.00 0.00; Ga 34: -1.24 0.85 -0.64; Ga 60: 0.19 -0.35 1.74; O 89: 0.00 2.36 -0.29; O 76: 0.55 -2.04 1.18; O 152: 1.29 -1.21 -1.78; O 80: -2.48 -0.53 -0.09; O 115: 1.28 1.19 1.90; O 87: -1.53 0.37 2.16; Ga 69: 0.95 -2.55 -0.48; O 177: -1.22 0.19 -2.50; Ga 65: 1.72 2.33 0.42; Ga 0: 2.71 -0.19 -1.25; O 140: 2.31 1.53 -1.27; Ga 13: 0.29 -0.54 -3.22; O 153: 3.32 -0.40 0.55; Ga 41: -2.79 -1.05 1.69; O 121: -2.45 2.23 -1.00; O 93: 0.09 -0.87 3.66; O 167: -1.91 -2.55 2.31", "about_this_form": ["This form came from a search for H on metal, which usually isn't the lowest at this charge: in r²SCAN a hydroxyl beside a metal–metal bond is often lower."], "atoms": [{"line": "O 1s of atom 76", "is": "the most changed O within 4 Å", "neighbours_(and_how_many_O_each_metal_has)": "Ga at 1.78 Å (4 O), Ga at 1.82 Å (4 O)", "from_the_defect_Å": 2.41, "in_the_perfect_film": "Ga at 1.82 Å (4 O), Ga at 1.85 Å (4 O), Ga at 2.13 Å (5 O)", "moved_from_there_Å": 1.7, "initial-state_shift_in_r²SCAN_eV": -0.93, "of_which_the_change_from_the_perfect_film_eV": -1.18, "shift_with_the_hole_eV": {"r²SCAN": -1.08, "LAK": -1.07, "HSE06": -1.11}}, {"line": "Ga 2p of atom 34", "is": "the nearest metal to an H on metal", "neighbours": "O at 1.87, 1.93, 1.97 and 1.99 Å; H at 1.63 Å; nearest metal Ga at 3.02 Å", "from_the_defect_Å": 1.63, "in_the_perfect_film": "O at 1.86, 1.90, 1.93, 1.94 and 2.13 Å; nearest metal Ga at 2.92 Å", "moved_from_there_Å": 0.18, "initial-state_shift_in_r²SCAN_eV": -0.23, "of_which_the_change_from_the_perfect_film_eV": -0.26, "shift_with_the_hole_eV": {"r²SCAN": -0.45, "LAK": -0.44, "HSE06": -0.46}}], "other_atoms_within_4_Å": {"columns": "the atom (and its neighbours), its distance from the defect in Å, its initial-state shift in r²SCAN, and the change in that from the perfect film, in eV", "rows": ["Ga 60 (4 O and 1 H, was 4 O) 1.78 -0.34 -0.25", "O 89 (Ga3) 2.38 -0.96 -0.48", "O 152 (Ga3) 2.51 0.63 0.17", "O 80 (Ga3) 2.53 -0.50 -0.22", "O 115 (Ga3) 2.58 -0.03 -0.29", "O 87 (Ga3) 2.67 -0.39 -0.21", "Ga 69 (4 O) 2.76 -0.06 -0.27", "O 177 (Ga3) 2.78 0.44 -0.20", "Ga 65 (5 O) 2.93 -0.01 -0.19", "Ga 0 (4 O) 2.99 0.34 0.13", "O 140 (Ga3) 3.05 -0.03 -0.07", "Ga 13 (4 O) 3.28 0.11 -0.10", "O 153 (Ga3) 3.39 0.70 0.20", "Ga 41 (5 O) 3.43 -0.39 -0.08", "O 121 (Ga4) 3.46 -0.55 0.04", "O 93 (Ga4, was Ga3) 3.77 -0.27 -0.09", "O 167 (Ga3) 3.94 -0.14 -0.06"]}, "initial-state_shifts_in_r²SCAN_of_the_cell's_108_O": {"mean_change_from_the_perfect_film_of_the_12_within_4_Å_eV": -0.2, "greatest_eV": {"here": 0.81, "at_the_same_sites_in_the_perfect_film": 0.71}, "number_over_+0.8_eV": {"here": 1, "at_the_same_sites_in_the_perfect_film": 0}}, "rough_addition_to_the_shifts_beside_the_defect_if_it_were_alone,_with_no_background_or_free_carriers,_as_a_point_charge_in_the_film's_calculated_static_permittivity_eV": -0.23, "mean_seconds_for_one_hole_on_16_vCPUs,_with_the_last_two_starting_from_r²SCAN's_orbitals": {"the start in PBEsol": 249, "r²SCAN": 300, "LAK": 328, "HSE06": 2377}, "run_times": ["r²SCAN ground state, with core levels and field gradients, in VASP, 2 runs (180 to 181 atoms): 604 to 736 s each on 16 vCPUs (AMD EPYC).", "single points with a core hole in r²SCAN, then LAK, then HSE06, in VASP, 2 runs (181 atoms): 3,256 s each on 16 vCPUs (AMD EPYC).", "LAK ground state, with core levels and field gradients, in VASP (181 atoms): 714 s on 16 vCPUs (AMD EPYC).", "HSE06 ground state, with core levels and field gradients, in VASP (181 atoms): 2,551 s on 16 vCPUs (AMD EPYC)."]}